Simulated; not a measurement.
{"formula": "Sr6ZnOs2O12", "space_group": "C2/m", "property": "electric field gradients and quadrupole couplings", "method": {"name": "r²SCAN", "program": "dft", "known_error": "These runs use the DFT code's usual PAW data, as the ground state did."}, "notes": ["The gradients are for atoms at rest. Vzz is the tensor's principal value of largest size. A coupling is the size of eQVzz/h, for the isotope's tabulated quadrupole moment Q (Stone, IAEA, INDC(NDS)-0833, 2021). A site's number counts its element's sites in the structure's order.", "Spin–orbit coupling is left out, which can move the gradients at and beside Os. In our tests it moved some heavy elements' by next to nothing, and Bi's in Bi₂Se₃ by over half.", "We haven't compared a gradient at Os with measurement, so the known error doesn't cover it.", "The gradients are those of the magnetic state, whose order, uneven filling of the orbitals or slight distortion can give a site a gradient or an asymmetry that the structure's symmetry forbids. Where it makes a site's atoms differ, the largest is given. An NQR line leaves out the hyperfine field of that order, which would split it.", "The gradient at Os depends on how its open d shell is filled, which spin–orbit coupling, left out here, can change. In our tests on four salts of Fe with nearly degenerate d orbitals, the splittings were mostly 1.6 to 3 times too large.", "The remaining notes are on the crystal's structure and ground state.", "With spin–orbit coupling a gap in r²SCAN is usually too narrow, so it needn't be nearer the real one than the gap without.", "The magnetic orders were compared without spin–orbit coupling, which is strong on Os, and can change which is lowest.", "r²SCAN can choose the wrong magnetic order, or give one to a crystal that really has none."], "caution": "Some of these results are doubtful; see the notes after them.", "values": {"sites": {"Sr1": {"Vzz_1e21_V_per_m2": -7.04, "asymmetry": 0.15, "isotope": "87Sr", "quadrupole_coupling_size_MHz": 51.9, "highest_NQR_line_MHz": 8.64}, "Sr2": {"Vzz_1e21_V_per_m2": -4.12, "asymmetry": 0.4, "isotope": "87Sr", "quadrupole_coupling_size_MHz": 30.4, "highest_NQR_line_MHz": 5.0}, "Sr3": {"Vzz_1e21_V_per_m2": 3.02, "asymmetry": 0.85, "isotope": "87Sr", "quadrupole_coupling_size_MHz": 22.3, "highest_NQR_line_MHz": 3.49}, "Zn": {"Vzz_1e21_V_per_m2": -5.25, "asymmetry": 0.06, "isotope": "67Zn", "quadrupole_coupling_size_MHz": 15.5, "highest_NQR_line_MHz": 4.64}, "Os": {"Vzz_1e21_V_per_m2": 2.74, "asymmetry": 0.3, "Vzz_axis": "towards a neighbouring O", "isotope": "189Os", "quadrupole_coupling_size_MHz": 57.0, "highest_NQR_line_MHz": 29.0}, "O1": {"Vzz_1e21_V_per_m2": 7.31, "asymmetry": 0.02, "isotope": "17O", "quadrupole_coupling_size_MHz": 4.53, "highest_NQR_line_MHz": 1.36}, "O2": {"Vzz_1e21_V_per_m2": 1.07, "asymmetry": 0.99, "isotope": "17O", "quadrupole_coupling_size_MHz": 0.659, "highest_NQR_line_MHz": 0.175}, "O3": {"Vzz_1e21_V_per_m2": 5.71, "asymmetry": 0.04, "isotope": "17O", "quadrupole_coupling_size_MHz": 3.53, "highest_NQR_line_MHz": 1.06}, "O4": {"Vzz_1e21_V_per_m2": 5.91, "asymmetry": 0.07, "isotope": "17O", "quadrupole_coupling_size_MHz": 3.66, "highest_NQR_line_MHz": 1.1}, "O5": {"Vzz_1e21_V_per_m2": 7.82, "asymmetry": 0.02, "isotope": "17O", "quadrupole_coupling_size_MHz": 4.84, "highest_NQR_line_MHz": 1.45}}}, "structure": {"cell": {"a": 16.715, "b": 5.576, "c": 6.885, "beta": 113.84}, "sites": [["Sr", "4i", 0.1103, 0, 0.7086], ["Sr", "4i", 0.2057, 0, 0.293], ["Sr", "4i", 0.4519, 0, 0.7138], ["Zn", "2a", 0, 0, 0], ["Os", "4i", 0.3319, 0, 0.0008], ["O", "4e", 0.25, 0.25, 0], ["O", "4i", 0.0558, 0, 0.3313], ["O", "4i", 0.2798, 0, 0.682], ["O", "4i", 0.3858, 0, 0.3174], ["O", "8j", 0.0873, 0.2607, 0.0011]], "relaxed_in": "r²SCAN", "starting_structure": "a guess, made by putting other elements into another crystal's structure, and relaxing or resizing it with learned potentials"}, "ground_state": {"method": "r²SCAN", "program": "dft", "energy_above_hull_meV_per_atom": 0, "magnetic_order": "antiferromagnetic"}, "notes_on_the_results": {"notes": ["By Löwdin's projections in the DFT code, Os's d orbitals hold 5.77 electrons, and dxy + dx²−y² − (dxz + dyz)/2 − dz² is −0.04, with z along the axis of Vzz. These counts move charge from anions to cations, so they compare only between sites with like neighbours, and to about 0.03 electron. A positive imbalance makes Vzz more positive, but uneven p orbitals, which aren't counted, often outweigh it.", "Where the asymmetry is near 1, Vzz's sign and axis say little.", "The remaining notes are on the crystal's structure and ground state.", "Without a U, the gap in r²SCAN of a compound with moments on an open d shell can be several times too narrow."]}, "run_times": {"this_property": ["r²SCAN single point with electric field gradients (21 atoms, 144 k-points, spin-polarised): 2.9 min on 4 vCPUs (Intel Xeon).", "r²SCAN single point (21 atoms, 144 k-points, spin-polarised): 88 s on 16 vCPUs (Intel Xeon).", "Together these used 35 vCPU-minutes."]}}